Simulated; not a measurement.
{"formula": "ZnBe2S3", "space_group": "Fdd2", "property": "point defect", "of": {"defect": "Al on Be's site", "site": ["Be", "8a", 0, 0, 0.4999]}, "method": {"name": "HSE06 supercell at one k-point, with the atoms held where r²SCAN left them after a search in PBEsol, and corrected for its size", "program": "VASP 6.6.1, with our DFT code for the band gap and the permittivities, and pydefect 0.10.1 for the correction"}, "notes": ["Only the nearest neighbours are listed, so longer bonds may be left out.", "The remaining notes are on the crystal's structure and ground state.", "The gap in r²SCAN is typically 20 to 30% too narrow, by our tests."], "caution": "Some of these results are doubtful; see the notes after them.", "structure": {"cell": {"a": 7.148, "b": 21.424, "c": 10.031}, "sites": [["Zn", "16b", 0.0017, 0.1696, 0], ["Be", "8a", 0, 0, 0.0005], ["Be", "8a", 0, 0, 0.4999], ["Be", "16b", 0.0009, 0.1656, 0.4991], ["S", "16b", 0.0018, 0.2576, 0.1332], ["S", "16b", 0.0161, 0.4212, 0.6233], ["S", "16b", 0.0162, 0.0825, 0.6174]], "relaxed_in": "r²SCAN", "starting_structure": "a calculated one from the Alexandria database"}, "values": {"host_band_gap_eV": 4.1, "stable_charges": null, "transition_levels": [{"charges": "+1/-1", "above_valence_band_eV": null, "below_conduction_band_eV": null}]}, "ground_state": {"method": "r²SCAN", "program": "our DFT code", "energy_above_hull_meV_per_atom": 19, "magnetic_order": "none"}, "notes_on_the_results": {"notes": ["Charges from +1 to −3 were calculated, in a supercell of 72 atoms whose images lie 10.0 Å apart. There, at one mean-value k-point, away from Γ, VASP relaxed 21 defect structures with PBEsol, and then, with r²SCAN, the best at each charge that the defect held. A relaxation stops, often at its first step in the second functional, once it is predicted to gain under 4 meV more in the first or 8 meV in the second, and that gain is counted. One that runs out of steps may have up to 50 meV left. The size correction (after Kumagai and Oba) uses a static permittivity of 7.7 to 7.8 by axis. Of three sites it is on the one that is lowest at a charge of +1, by 0.05 and 0.08 eV in PBEsol. Its other charges were started only there, and on another site its levels may differ.", "VASP then ran HSE06 on two of the defect's structures and on the perfect cell, with the atoms held. Those are the states that were stable in r²SCAN or might become so, and the hybrid hasn't tested any other charge. The valence-band top is the perfect cell's highest level, moved by r²SCAN's step from its k-point to the true top, and the gap of 4.1 eV is HSE06's by our DFT code.", "As the Fermi level rises through the gap, the defect's charge seems to go from +1 to −1. (+1/−1) isn't settled: at a charge of 0, the search for a trapped electron found only one that has at most a quarter of its orbital on any one atom, and whose depth this method can't give. Such a carrier can still be a small polaron that one atom shares with its neighbours. By r²SCAN or r²SCAN+rVV10, with the self-interaction taken out, most that we examined had over two thirds of their orbital on seven atoms. Whatever that state's energy, the charges +1 and −1 cross 3.89 eV above the valence-band top and 0.21 eV below the conduction-band bottom, so the donor level is at least that deep. The charge of −1 may not be stable at all, since the state at a charge of 0 may lie lower.", "Counting from the valence-band top, the study from r²SCAN's energies, in the same gap, has (+1/−1) unsettled at 3.91 eV.", "At a charge of +1, it has 4 S at 2.26 Å, where Be had 4 S at 2.14 Å. At a charge of −1, it has 4 S at 2.30 to 2.47 Å and 1 Zn at 2.37 Å, where Be had 4 S at 2.14 Å, and lies 0.5 Å off the site, and one Zn atom has moved 0.9 Å towards the defect's site.", "HSE06 often makes so wide a gap too narrow, by a few tenths of an eV or, in the widest, by over 2 eV, so levels may lie further from one edge or both than is given, and one just inside the true gap may be missed."], "on_the_method": {"known_error": "Twenty donors' levels were 0.13 eV from measured ones on average, but the eight deeper than 0.1 eV were 0.3 off and the worst 1.2."}}, "run_times": {"this_property": ["Our DFT code, r²SCAN single point (24 atoms, 32 k-points): 13 s on 4 vCPUs (Intel Xeon).", "Our DFT code, HSE06 single point with band energies (24 atoms, 15 k-points, bands at 1 k-point): 45 s on 16 vCPUs (AMD EPYC).", "Our DFT code, r²SCAN single point with band energies (24 atoms, 63 k-points, bands at 4 k-points): 18 s on 4 vCPUs (Intel Xeon).", "Our DFT code, r²SCAN DFPT Γ-point phonons, permittivity and Born charges with their ground state (24 atoms, 32 k-points, further k-points of its own for the field's response): 78 s on 16 vCPUs (AMD EPYC).", "pydefect, finite-size charge corrections, 32 runs: 2 to 6 s each on 4 vCPUs (AMD EPYC), summing to 1.8 min.", "Its runs, timed or not, include those on the perfect crystal, and the semilocal search for the defect's structures."]}}